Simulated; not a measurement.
{"formula": "CsO2", "space_group": "C2/m", "property": "relaxed structure and formation energy", "method": {"name": "r²SCAN", "program": "dft", "known_error": "On oxides and halides in our tests, it missed measured formation enthalpies by 0.07 eV per atom and volumes by 1% on average. Its competing phases and elements may have used one too. Put on one zero, their energies agreed within 0.13 meV per atom in nine of ten, but about one magnetic run in fifty ended in another state."}, "notes": ["A learned potential took the relaxation's first steps, and DFT finished it. No distortion of lower symmetry was looked for, except any that an order of spins or orbitals brings, so the crystal may be unstable against one.", "The hull is built from a list of measured and predicted phases of these elements, in the same method. Most of those were relaxed by a learned potential and then loosely by DFT, which in a few left the potential's cell as it was.", "The formation energy is relative to bcc Cs and O₂ molecules.", "Where the moments lie on non-metals, the gap in r²SCAN can be far narrower than a hybrid functional's.", "r²SCAN can choose the wrong magnetic order, or give one to a crystal that really has none."], "caution": "Some of these results are doubtful; see the notes after them.", "structure": {"cell": {"a": 8.625, "b": 4.154, "c": 4.614, "beta": 121.38}, "sites": [["Cs", "2a", 0, 0, 0], ["O", "4i", 0.4097, 0, 0.412]], "relaxed_in": "r²SCAN", "before_relaxation": {"source": "a calculated one from the Materials Project", "space_group": "I4/mmm", "cell": {"a": 4.366, "c": 7.254}, "sites": [["Cs", "2a", 0, 0, 0], ["O", "4e", 0, 0, 0.4077]]}}, "values": {"formation_energy_eV_per_atom": -0.956, "energy_above_hull_meV_per_atom": 0, "cohesive_energy_eV_per_atom": 3.08, "band_gap_eV": 0.33, "gap_is_direct": false, "least_direct_gap_eV": 0.75, "density_g_per_cm3": 3.88, "volume_Å3_per_atom": 23.52, "magnetic_order": "ferromagnetic", "kind_of_order_is_decided_in_this_method": false, "net_moment_μB_per_formula_unit": 1.0, "dimensions_of_bonding": 3, "is_polar": false, "nearest_neighbours_Å": {"O–O": 1.33, "Cs–O": 3.02}, "neighbours": {"Cs": "10 O (2 at 3.02 and 8 at 3.17 Å)", "O": "1 O at 1.33 Å and 5 Cs (1 at 3.02 and 4 at 3.17 Å)"}, "lowest_mixture_of_other_formulas": [{"formula": "Cs4(O2)3", "space_group": "I-43d", "share_of_atoms": 0.769, "formation_energy_eV_per_atom": -1.026, "structure_is_from": "the Materials Project"}, {"formula": "Cs(O2)4", "space_group": "Immm", "share_of_atoms": 0.231, "formation_energy_eV_per_atom": -0.352, "structure_is_by_analogy": true}], "energy_above_that_mixture_meV_per_atom": -85}, "measured": ["The measured enthalpy of formation is −0.989 eV per atom, at room temperature, for the crystal whose published structure has space group I4/mmm (quoted by Friedrich et al., arXiv:1811.08952, 2018).", "A measured enthalpy of formation is usually for about 298 K, and from the elements in their standard states. It includes zero-point motion and the heat that the compound and its elements take up from 0 K, which a calculated formation energy leaves out.", "Measured on CsO2 (tetragonal, I4/mmm): density 3.77 g/cm³ (298 K).", "Measured on CsO2 (tetragonal, I4/mmm): density 3.8 g/cm³.", "Measured on CsO2 (I4/mmm): density 3.77 g/cm³ (292 K, pycnometry in toluene).", "Measured on CsO2 (I4/mmm): formation enthalpy -286.2 kJ/mol (298.15 K, National Bureau of Standards evaluation of measured thermochemical data).", "Measured on CsO2 (I4/mmm): formation enthalpy -286.2 kJ/mol (single crystal, 298 K).", "Measured on CsO2 (I4/mmm): formation enthalpy -297 kJ/mol (298 K).", "Measured on CsO2 (I4/mmm): volume 24.55 Å³/atom (diffraction)."], "notes_on_the_results": {"notes": ["The crystal's relaxation began in space group I4/mmm with 3 atoms in the primitive cell, and didn't keep that symmetry.", "Another structure of this formula, one from our own calculations in space group C2/c, lies 1 meV per atom below the crystal, which counts as a tie, and has nearly the same volume.", "Another structure of this formula, one from the Materials Project in space group I4/mmm, lies 12 meV per atom above the crystal.", "The magnetic order is undecided, since an order that lay near or below parallel spins in rougher runs has no final run on this structure.", "The band gap is indirect, from the zone-boundary point k = (1, 0, 0) to a point near k = (0, 0.5, 0.5). Both edges of the gap belong to the minority spin. The least direct gap within one spin lies at a point near k = (0, 0.48, 0). Here k is in the reciprocal axes of the conventional cell."]}, "run_times": {"relaxation_and_ground_state": ["r²SCAN single point, 12 runs: from 3 s (3 atoms, 432 k-points, light settings) to 15 s (3 atoms, 600 k-points, spin-polarised) on 4 vCPUs, summing to 98 s.", "r²SCAN relaxation, 3 runs (spin-polarised): from 9 s (6 atoms, 128 k-points, 6 steps) to 36 s (3 atoms, 15×15×15 k-mesh, 4 steps) on 4 vCPUs, summing to 59 s.", "r²SCAN single point with band energies, 2 runs (3 atoms, 600 k-points, spin-polarised): 10 s (bands at 36 k-points) and 20 s (bands at 506 k-points) on 4 vCPUs.", "Together these used 12 vCPU-minutes."]}}